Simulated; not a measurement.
{"property": "hyperfine couplings of a paramagnetic defect, as ESR and ENDOR would see them", "host": "θ-Al₂O₃", "formula": "Al2O3", "defect": "Hf on a site of Al next to Mg on a site of Al", "symbol": "Hf_Al–Mg_Al", "charge": 1, "spin_S": "1/2", "lies_on": "site 2 of Al's 2 kinds (6 O at a mean 1.93 Å in the crystal) and site 2 of Al's 2 kinds (6 O at a mean 1.93 Å in the crystal)", "method": "Every coupling is calculated by DFT, and not measured, in the plane-wave PAW program VASP 6.6.1 (a patched build), with the tensors as in Szász, Hornos, Marsman and Gali (Phys. Rev. B 88, 075202). Each is under its method's name: the screened hybrid HSE06; DD-PBE0, an unscreened hybrid with a share of 1/ε∞ = 0.332 of exact exchange (with ε∞ from r²SCAN in our DFT code); the meta-GGA r²SCAN; or the GGA PBEsol. With less exact exchange a trapped carrier tends to spread further. The cell has 190 sites, on r²SCAN's lattice from our DFT code, with the Γ point alone, a cutoff of 405 eV and the PAW files Al_GW, Hf_sv, Mg_pv and O. The starting structure and the spin came from an earlier search over sites, shapes and spins, in r²SCAN and HSE06 in our DFT code. HSE06 relaxed it at that spin, aiming at forces under 0.05 eV/Å. Each method was then made self-consistent at that one structure and spin, from HSE06's orbitals. The contact term includes VASP's perturbative term for the core's polarisation at O, which VASP finds with a GGA's potential in every method. It leaves out the frozen core's polarisation at Al, Hf and Mg. No quadrupole coupling is given for Hf, as the field gradient there depends too much on the PAW file or on spin–orbit coupling. The calculation is scalar-relativistic, with no spin–orbit coupling, and so has no g shift and no orbital term. It has no vibrations either. Nuclear spins, moments and abundances are from EasySpin's table, after Stone (IAEA INDC(NDS)-0658 and 0650).", "lab_check": "For nuclei other than transition-metal guests' own, the method passed its check against 73 measured couplings of 45 centres: HSE06's median error in a coupling's size was 7%, with 65 within 30%. DD-PBE0's was 7%, r²SCAN's 10% and PBEsol's 19%. HSE06's median error in 16 measured quadrupole couplings' sizes was 8%, and 58 of 71 centres had the point group of their source's model. Signs weren't checked, and many of the measured values were read from abstracts or from others' tables. Another 8 measured centres have no finished calculation.", "known_error": "In tests in HSE06 on a few centres, the largest coupling of the atom with the most spin changed by up to 7% in a cell twice as large (5 centres, in SiC, AlN, Si₃N₄ and HfO₂), by up to 3% with a higher cutoff and finer grids (9 centres), and by under 1% when relaxed further (10). In the first two of those tests, weaker couplings changed by up to 11% and 6%. All of those were at the Γ point. For five more centres in smaller cells of InGaZnO₄, In₂O₃ and ZnO, three of them at a mean-value point, the higher cutoff and finer grids changed none by over 4%. In narrower gaps the spin reaches further, and the errors are larger: for Se⁺ in Si, in PBEsol, 512 sites on a mesh changed the nearest Si's coupling by about 20%, and a weaker one by over a factor of two. Each PAW file was tested on a few small radicals or free ions, against all-electron X2C in PySCF in the same functional, with the coupling's operator by our own code. Each isotope below has VASP's error in a for the worst test with s-like spin, and for the worst with pure p or d spin, whose a comes from polarisation alone, where there was such a test. Those errors are percentages of the all-electron HSE06 value, and a positive one lies on the side away from zero. With p or d spin, much of r²SCAN's and PBEsol's difference from HSE06 in a is this error in the core's treatment, so b and the atoms' spins compare the functionals more fairly. The field gradients weren't tested in that way. Quadrupole couplings of B, Zn, Ga, Ge and In may be somewhat off. Searching 61 defects again, with three times the random moves, found a lower state at 7 of their 183 stable charges (4%).", "definitions": "Couplings are for H = S·A·I, with the state's whole spin S, and include the sign of the isotope's magnetic moment. The isotropic part a is the contact term. The axial part b is half of the dipolar principal value of largest size, so an axial tensor has a + 2b along its axis and a − b across it. At g = 2, 28.0 MHz splits a line by 1 mT. Vzz is the electric field gradient's principal value of largest size, and η is |Vxx − Vyy|/|Vzz|. In the methods other than HSE06, b and Vzz are from the principal values whose axes lie nearest to HSE06's. An atom's spin is the net spin, in electrons, of all the space that is nearer to it than to any other atom, so a vacancy's is shared among its neighbours. The parts by angular momentum are those within its PAW sphere, which misses much of a diffuse orbital and can take in some of a neighbour's. Places are in Å from the defect's middle. They and the axes are in the Cartesian frame of the primitive cell below. A small v is a vacancy.", "notes": ["DD-PBE0 gathers the spin more tightly, and has a force of 0.4 eV/Å at this structure. In a host that screens so weakly HSE06 can still spread a hole too far.", "The quadrupole coupling of Al may be somewhat too small, through its PAW file."], "structure_in_HSE06": {"in_words": "One Hf lies on a 6-fold site of Al, with 6 O at 1.96 to 2.16 Å. One Mg lies on a 6-fold site of Al, with 6 O at 1.97 to 2.09 Å. Those two atoms are 2.95 Å apart.", "atoms_as_element_x_y_z_spin": ["Hf -0.01 1.48 0.07 0.00", "Mg 0.01 -1.48 -0.07 0.00", "O -0.43 -0.01 1.28 0.00", "O 1.92 -1.42 0.39 0.02", "O -0.36 3.10 1.21 0.00", "O 1.99 1.49 0.39 0.00", "O 0.10 -3.02 -1.40 0.00", "O -1.94 -1.45 -0.68 0.01", "O -0.31 -3.06 1.24 0.79", "O 0.09 0.07 -1.48 0.00", "O -1.98 1.51 -0.65 0.00", "O 0.11 3.04 -1.41 0.00"]}, "spin_on_all_atoms_by_element": {"HSE06": {"Al": -0.01, "Hf": 0.0, "Mg": 0.0, "O": 1.02}, "DD-PBE0": {"Al": -0.01, "Hf": 0.0, "Mg": 0.0, "O": 1.02}, "r²SCAN": {"Al": -0.02, "Hf": 0.0, "Mg": 0.0, "O": 1.02}, "PBEsol": {"Al": -0.01, "Hf": 0.0, "Mg": 0.0, "O": 1.01}}, "isotopes": {"²⁵Mg": {"I": "5/2", "γ/2π_MHz/T": -2.608, "Q_barn": 0.199, "natural_abundance_percent": 10.0, "tests_on_radicals": {"with s-like spin": {"all_electron_a_in_HSE06_MHz": -177, "VASP's_error_percent": {"HSE06": 0, "r²SCAN": -6, "PBEsol": 0}}, "VASP's_error_in_b_in_HSE06_percent": 1}}, "¹⁷⁷Hf": {"I": "7/2", "γ/2π_MHz/T": 1.728, "Q_barn": 3.37, "natural_abundance_percent": 18.6, "tests_on_radicals": {"with pure d spin": "none", "with s-like spin": {"all_electron_a_in_HSE06_MHz": 511, "VASP's_error_percent": {"HSE06": 10, "r²SCAN": 10, "PBEsol": 12}}, "VASP's_error_in_b_in_HSE06_percent": -7}}, "¹⁷O": {"I": "5/2", "γ/2π_MHz/T": -5.774, "Q_barn": -0.0256, "natural_abundance_percent": 0.038, "tests_on_radicals": {"with s-like spin": {"all_electron_a_in_HSE06_MHz": -275, "VASP's_error_percent": {"HSE06": 3, "r²SCAN": 15, "PBEsol": 6}}, "with pure p spin": {"all_electron_a_in_HSE06_MHz": -58.8, "VASP's_error_percent": {"HSE06": 5, "r²SCAN": 69, "PBEsol": 19}}, "VASP's_error_in_b_in_HSE06_percent": 2}}, "²⁷Al": {"I": "5/2", "γ/2π_MHz/T": 11.103, "Q_barn": 0.1466, "natural_abundance_percent": 100.0, "tests_on_radicals": {"with s-like spin": {"all_electron_a_in_HSE06_MHz": 640, "VASP's_error_percent": {"HSE06": -1, "r²SCAN": -5, "PBEsol": 0}}, "with pure p spin": {"all_electron_a_in_HSE06_MHz": -118, "VASP's_error_percent": {"HSE06": 4, "r²SCAN": 11, "PBEsol": -4}}, "VASP's_error_in_b_in_HSE06_percent": 0}}}, "about_the_shells": "No symmetry was imposed on the runs. The approximate point group has those of the crystal's operations that keep the nearby atoms within 0.07 Å (0.2 Å in a flexible network, if its bonds match), and the main spins and their couplings within 15%, in HSE06 or on a mesh if one was run. Spins and tensors are averaged over it, since the supercell and its k-point often have less symmetry than the defect. Where they split like nuclei by more than that, the group found is too low. A shell is the nuclei of one element that lie about as far from the defect's middle and whose principal values match within about 5% of the largest, by symmetry or by chance. Its values are their mean, and its place, neighbours and axis are those of one of them. Only the defect's own atoms, those with the most spin and the most strongly coupled are given, and none that lies nearly as close to the defect's image in the next cell. The values are for one frozen structure, whose spin can be gathered on fewer atoms than ESR finds. A real centre that hops or tunnels between like distortions shows their average, and one on another of the host's sites may differ.", "approximate_point_group": "C1", "shells": [{"nucleus": "²⁵Mg", "count": 1, "role": "the defect's own", "place_Å": "0.01 -1.48 -0.07", "from_the_nearest_atom_with_the_most_spin_Å": 2.08, "neighbours": "6 O at 1.97 to 2.09 Å", "spin_on_each_atom": {"HSE06": -0.004, "DD-PBE0": -0.003, "r²SCAN": -0.004, "PBEsol": -0.002}, "spin_in_its_sphere_in_HSE06": {"s": -0.001, "p": -0.001}, "isotropic_a_MHz": {"HSE06": 1.97, "DD-PBE0": 1.96, "r²SCAN": 1.73, "PBEsol": 1.48}, "axial_b_MHz": {"HSE06": -0.26, "DD-PBE0": -0.28, "r²SCAN": -0.15, "PBEsol": -0.13}, "principal_values_in_HSE06_MHz": [2.23, 2.23, 1.44], "axis_of_b_in_HSE06": "0.14 0.78 -0.61", "quadrupole_coupling_eQVzz/h_MHz": {"HSE06": 7.29, "DD-PBE0": 7.74, "r²SCAN": 5.86, "PBEsol": 4.54}, "η_in_HSE06": 0.78}, {"nucleus": "¹⁷⁷Hf", "count": 1, "role": "the defect's own", "place_Å": "-0.01 1.48 0.07", "from_the_nearest_atom_with_the_most_spin_Å": 4.69, "neighbours": "6 O at 1.96 to 2.16 Å", "spin_on_each_atom": {"HSE06": 0.0, "DD-PBE0": 0.0, "r²SCAN": 0.0, "PBEsol": 0.0}, "isotropic_a_MHz": {"HSE06": -0.14, "DD-PBE0": -0.08, "r²SCAN": -0.39, "PBEsol": -0.34}, "axial_b_MHz": {"HSE06": 0.03, "DD-PBE0": 0.03, "r²SCAN": 0.03, "PBEsol": 0.03}, "principal_values_in_HSE06_MHz": [-0.18, -0.16, -0.08]}, {"nucleus": "¹⁷O", "count": 1, "role": "the one with the most spin in HSE06", "place_Å": "-0.31 -3.06 1.24", "neighbours": "2 Al at 1.83 to 1.96 Å and 1 Mg at 2.08 Å", "spin_on_each_atom": {"HSE06": 0.788, "DD-PBE0": 0.855, "r²SCAN": 0.575, "PBEsol": 0.433}, "spin_in_its_sphere_in_HSE06": {"s": 0.012, "p": 0.634}, "isotropic_a_MHz": {"HSE06": -49.6, "DD-PBE0": -58.0, "r²SCAN": -70.0, "PBEsol": -18.7}, "core's_part_of_a_in_HSE06_MHz": 100.0, "axial_b_MHz": {"HSE06": -119, "DD-PBE0": -128, "r²SCAN": -88.0, "PBEsol": -64.2}, "principal_values_in_HSE06_MHz": [-288, 70.0, 69.5], "axis_of_b_in_HSE06": "1.00 -0.04 -0.04", "quadrupole_coupling_eQVzz/h_MHz": {"HSE06": -13.6, "DD-PBE0": -14.9, "r²SCAN": -9.14, "PBEsol": -5.99}, "η_in_HSE06": 0.34}, {"nucleus": "¹⁷O", "count": 1, "place_Å": "1.78 -4.31 0.35", "from_the_nearest_atom_with_the_most_spin_Å": 2.6, "neighbours": "3 Al at 1.77 to 1.87 Å", "spin_on_each_atom": {"HSE06": 0.069, "DD-PBE0": 0.053, "r²SCAN": 0.083, "PBEsol": 0.082}, "spin_in_its_sphere_in_HSE06": {"s": 0.002, "p": 0.062}, "isotropic_a_MHz": {"HSE06": -12.7, "DD-PBE0": -13.4, "r²SCAN": -14.9, "PBEsol": -8.13}, "core's_part_of_a_in_HSE06_MHz": 9.98, "axial_b_MHz": {"HSE06": -12.3, "DD-PBE0": -9.92, "r²SCAN": -14.1, "PBEsol": -13.1}, "principal_values_in_HSE06_MHz": [-37.4, -0.45, -0.26], "axis_of_b_in_HSE06": "-0.65 0.37 0.66", "quadrupole_coupling_eQVzz/h_MHz": {"HSE06": 3.77, "DD-PBE0": 4.01, "r²SCAN": 3.16, "PBEsol": 2.92}, "η_in_HSE06": 0.4}, {"nucleus": "²⁷Al", "count": 1, "place_Å": "0.10 -2.90 3.01", "from_the_nearest_atom_with_the_most_spin_Å": 1.83, "neighbours": "4 O at 1.73 to 1.83 Å", "spin_on_each_atom": {"HSE06": -0.004, "DD-PBE0": -0.003, "r²SCAN": -0.005, "PBEsol": -0.002}, "spin_in_its_sphere_in_HSE06": {"s": -0.003, "p": -0.005, "d": 0.001}, "isotropic_a_MHz": {"HSE06": -22.1, "DD-PBE0": -23.2, "r²SCAN": -18.8, "PBEsol": -14.0}, "axial_b_MHz": {"HSE06": 1.27, "DD-PBE0": 1.41, "r²SCAN": 0.74, "PBEsol": 0.61}, "principal_values_in_HSE06_MHz": [-23.5, -23.3, -19.6], "axis_of_b_in_HSE06": "0.03 0.08 1.00", "quadrupole_coupling_eQVzz/h_MHz": {"HSE06": 10.2, "DD-PBE0": 10.6, "r²SCAN": 8.51, "PBEsol": 7.92}, "η_in_HSE06": 0.38}, {"nucleus": "¹⁷O", "count": 1, "place_Å": "-2.74 -4.31 2.32", "from_the_nearest_atom_with_the_most_spin_Å": 2.93, "neighbours": "3 Al at 1.76 to 1.89 Å", "spin_on_each_atom": {"HSE06": 0.037, "DD-PBE0": 0.026, "r²SCAN": 0.058, "PBEsol": 0.062}, "spin_in_its_sphere_in_HSE06": {"s": 0.001, "p": 0.034}, "isotropic_a_MHz": {"HSE06": -6.24, "DD-PBE0": -5.81, "r²SCAN": -9.46, "PBEsol": -4.94}, "core's_part_of_a_in_HSE06_MHz": 5.43, "axial_b_MHz": {"HSE06": -6.78, "DD-PBE0": -5.02, "r²SCAN": -9.9, "PBEsol": -9.98}, "principal_values_in_HSE06_MHz": [-19.8, 0.59, 0.5], "axis_of_b_in_HSE06": "0.93 0.26 -0.25", "quadrupole_coupling_eQVzz/h_MHz": {"HSE06": 2.43, "DD-PBE0": 2.61, "r²SCAN": 1.88, "PBEsol": 1.74}, "η_in_HSE06": 0.28}, {"nucleus": "²⁷Al", "count": 1, "place_Å": "-0.03 -4.45 -0.11", "from_the_nearest_atom_with_the_most_spin_Å": 1.96, "neighbours": "6 O at 1.87 to 1.96 Å", "spin_on_each_atom": {"HSE06": -0.007, "DD-PBE0": -0.006, "r²SCAN": -0.006, "PBEsol": -0.004}, "spin_in_its_sphere_in_HSE06": {"s": -0.002, "p": -0.004, "d": -0.002}, "isotropic_a_MHz": {"HSE06": -15.7, "DD-PBE0": -15.9, "r²SCAN": -13.3, "PBEsol": -10.5}, "axial_b_MHz": {"HSE06": 1.05, "DD-PBE0": 1.18, "r²SCAN": 0.62, "PBEsol": 0.47}, "principal_values_in_HSE06_MHz": [-16.7, -16.7, -13.6], "axis_of_b_in_HSE06": "-0.24 0.70 0.67", "quadrupole_coupling_eQVzz/h_MHz": {"HSE06": 4.07, "DD-PBE0": 4.43, "r²SCAN": 2.95, "PBEsol": 2.47}, "η_in_HSE06": 0.31}, {"nucleus": "¹⁷O", "count": 1, "place_Å": "1.92 -1.42 0.39", "from_the_nearest_atom_with_the_most_spin_Å": 2.9, "neighbours": "2 Al at 1.73 Å and 1 Mg at 1.97 Å", "spin_on_each_atom": {"HSE06": 0.023, "DD-PBE0": 0.016, "r²SCAN": 0.044, "PBEsol": 0.051}, "spin_in_its_sphere_in_HSE06": {"s": 0.001, "p": 0.021}, "isotropic_a_MHz": {"HSE06": -3.35, "DD-PBE0": -3.35, "r²SCAN": -5.74, "PBEsol": -2.56}, "core's_part_of_a_in_HSE06_MHz": 3.36, "axial_b_MHz": {"HSE06": -4.31, "DD-PBE0": -3.27, "r²SCAN": -7.44, "PBEsol": -8.02}, "principal_values_in_HSE06_MHz": [-12.0, 1.0, 0.92], "axis_of_b_in_HSE06": "0.67 0.37 -0.64", "quadrupole_coupling_eQVzz/h_MHz": {"HSE06": 3.29, "DD-PBE0": 3.4, "r²SCAN": 2.67, "PBEsol": 2.4}, "η_in_HSE06": 0.26}], "agreement_between_methods": {"about": "Each is against HSE06. The overlap is 1 − Σ|s − s′|/Σ(|s| + |s′|) over all atoms, and is 1 where their spins are the same. The counts and the mean are over the shells above that have a principal value of 5 MHz or more in HSE06, and the mean is of the changes' sizes, in the principal value whose axis lies nearest to that of HSE06's largest.", "DD-PBE0": {"overlap_of_the_atoms'_spins": 0.93, "shells_with_the_same_sign_of_a": "6 of 6", "same_strongest_shell": true, "mean_change_in_the_largest_principal_value_percent": 11}, "r²SCAN": {"overlap_of_the_atoms'_spins": 0.79, "shells_with_the_same_sign_of_a": "6 of 6", "same_strongest_shell": true, "mean_change_in_the_largest_principal_value_percent": 31}, "PBEsol": {"overlap_of_the_atoms'_spins": 0.65, "shells_with_the_same_sign_of_a": "6 of 6", "same_strongest_shell": true, "mean_change_in_the_largest_principal_value_percent": 35}}, "host_crystal": {"space_group": "C2/m", "primitive_cell_Å": ["0.0000 2.9100 0.0000", "-1.3533 0.0000 5.4554", "5.9045 -1.4550 -0.0128"], "supercell_matrix": [[4, -1, 0], [1, -1, -2], [3, 2, 1]], "nearest_image_Å": 12.9}, "run_times": ["a rough start in PBEsol or PBEsol+U, an HSE06 relaxation, and the couplings in HSE06 and then in the three other methods, in VASP (190 atoms): 5,437 s on 16 vCPUs (Intel Xeon)."]}